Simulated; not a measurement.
{"formula": "Sr3Mg3Zn8", "space_group": "Immm", "property": "orbital make-up of the electronic states", "method": {"name": "r²SCAN, with Löwdin's projections of the states", "program": "our DFT code", "known_error": "In our tests on 61 crystals, our DFT code and VASP agreed within 0.05 eV on a centre and 1 point on a share nine times in ten, but another choice of orbitals often changes a share by 10 to 60% of itself, and typically moves a centre by 0.1 eV, or by 0.3 for an early metal's d and 0.7 for a metal's p."}, "notes": ["Our DFT code projects the states on free atoms' orbitals, made orthogonal by Löwdin's method, and our own script averages over energy, so counts and shares are approximate.", "A shell's centre is the mean energy of the middle 80% of its filled states, over all its element's atoms, and its marks are the means around their 10% and 90% points. Its count includes its share of the bonds, so a formally empty shell has one too.", "In our tests against measurement (in arXiv:1505.05245 and arXiv:2007.11150), r²SCAN put the d states of Zn and Cd 1.6 to 3.2 eV too high.", "Energies are from the Fermi level, and states are counted down to −17 eV. A shell may have gaps between its marks, so its centre is a mean and needn't be a level. Weight in a distant band can pull a mark far out, and the centre too.", "Densities of states are of both spins, and are converged to about 5%, except beside narrow peaks and in dips. Those at the Fermi level are averaged over about 0.1 eV, so beside a steep edge they take in its tail.", "The empty d shell of Sr is projected on for the shares, and not for the counts.", "The d shell of Sr is wide enough to take in part of the neighbours' states, so its weight at the Fermi level can be too high."], "caution": "Some of these results are doubtful; see the notes after them.", "values": {"filled_shells": {"Zn 3d": {"electrons_per_atom": 10.0, "centre_eV": -7.35, "lower_mark_eV": -7.7, "upper_mark_eV": -7.0}}, "states_at_the_fermi_level_per_eV_per_atom": 0.43, "mean_states_per_eV_per_atom_in_ranges_from_the_fermi_level": {"−1.5 to 0 eV": 0.43, "−0.3 to 0 eV": 0.46, "0 to 0.3 eV": 0.46, "0 to 1.5 eV": 0.41}, "shares_at_the_fermi_level_percent": {"Sr 4d": 39, "Zn 3d": 1, "the rest": 60}, "states_at_the_fermi_level_per_eV_per_atom_of_its_element": {"Sr 4d": 0.79, "Zn 3d": 0.005}}, "structure": {"cell": {"a": 4.632, "b": 9.346, "c": 14.131}, "sites": [["Sr", "2a", 0, 0, 0], ["Sr", "4i", 0, 0, 0.2964], ["Mg", "2d", 0.5, 0, 0.5], ["Mg", "4h", 0, 0.2042, 0.5], ["Zn", "8l", 0, 0.2739, 0.1439], ["Zn", "8l", 0, 0.3574, 0.3314]], "relaxed_in": "r²SCAN", "starting_structure": "a calculated one from the Alexandria database"}, "ground_state": {"method": "r²SCAN", "program": "our DFT code", "energy_above_hull_meV_per_atom": 11, "magnetic_order": "none"}, "notes_on_the_results": {"notes": ["Within 1.5 eV of the Fermi level the density of states, per eV and atom and averaged over about 0.1 eV, is highest (0.53) at −0.40 eV. Within 1.5 eV of the Fermi level it is lowest (0.28) at the lower end of that range.", "The rest of the states lies in shells that aren't named, such as most elements' outer s, or in no orbital, as between the atoms. At the Fermi level it is so large that the named shells are a poor description. Most metals' empty p shells aren't projected on, so their neighbours' counts and shares take in part of that weight."]}, "run_times": {"this_property": ["Our DFT code, r²SCAN single point with density of states, 2 runs (14 atoms, 9×9×9 k-mesh, 16×16×16 k-mesh for the density of states): 1.8 to 1.9 min each on 16 vCPUs (AMD EPYC).", "Of these, the runs added for the analysis of the shells (methods run: r²SCAN) used 31 vCPU-minutes.", "Of these, the runs added for the analysis of the Fermi level (methods run: r²SCAN) used 28 vCPU-minutes.", "A calculation may also rest on runs that weren't added for it."]}}